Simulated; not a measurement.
{"formula": "Sr5GaGe2", "space_group": "I4/mcm", "property": "Bader charges", "method": {"name": "r²SCAN, with Bader's analysis of the density", "program": "our DFT code", "known_error": "In our tests on over 100 crystals, our DFT code's and VASP's mean charges of an element differed by 0.01 e in the median, and by about 0.3 e at most, in perchlorates, where our DFT code's match a calculation with all the electrons."}, "notes": ["A Bader charge is not an oxidation state: in a salt it's usually smaller, and in an alloy it also counts how the atoms share the space.", "Our own script averages the atoms' charges, and gives any maximum of the density on a bond between two like atoms of a non-metal or metalloid to those atoms.", "Electrons between the atoms, as in an electride, count as an atom's unless the density has a maximum there."], "caution": "The crystal's structure or ground state is in some doubt; see the notes after the results.", "values": {"mean_charges_e": {"Sr": 1.23, "Ga": -2.38, "Ge": -1.88}, "mean_basin_volumes_Å3": {"Sr": 24.7, "Ga": 65.0, "Ge": 42.0}}, "structure": {"cell": {"a": 8.214, "c": 16.16}, "sites": [["Sr", "4c", 0, 0, 0], ["Sr", "16l", 0.1765, 0.6765, 0.1374], ["Ga", "4a", 0, 0, 0.25], ["Ge", "8h", 0.3879, 0.8879, 0]], "relaxed_in": "r²SCAN", "starting_structure": "a calculated one from the Alexandria database"}, "ground_state": {"method": "r²SCAN", "program": "our DFT code", "energy_above_hull_meV_per_atom": 56, "magnetic_order": "antiferromagnetic"}, "notes_on_the_results": {"notes": ["The remaining notes are on the crystal's structure and ground state.", "DFT often gives a metal weak moments that the real one lacks, so this one's may not be real."]}, "run_times": {"this_property": ["Our DFT code, r²SCAN single point with Bader charges (32 atoms, 100 k-points, spin-polarised): 2.0 min on 16 vCPUs (AMD EPYC)."]}}